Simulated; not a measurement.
{"formula": "Y2MgPdO6", "space_group": "P2_1/c", "property": "effective masses", "method": {"name": "r²SCAN without spin–orbit coupling or phonons, as the bare bands' conductivity masses, averaged over each edge's carriers at 300 K", "program": "The DFT code and BoltzTraP2 26.3.1"}, "notes": ["A carrier's mass is the harmonic mean over directions.", "The distance to the next band is the least at one k-point, among the states within 0.1 eV of the edge.", "Coordinates of k are in the reciprocal axes of the conventional cell.", "The remaining notes are on the crystal's structure and ground state.", "In our tests on compounds of Rh, Ir, Pd, Pt or Au with oxygen or a halogen, the gap in r²SCAN was typically 30 to 50% narrower than HSE06's, which may itself be too wide."], "caution": "Some of these results are doubtful; see the notes after them.", "structure": {"cell": {"a": 5.297, "b": 5.638, "c": 9.262, "beta": 124.62}, "sites": [["Y", "4e", 0.2697, 0.0723, 0.7491], ["Mg", "2a", 0, 0, 0], ["Pd", "2d", 0.5, 0, 0.5], ["O", "4e", 0.1364, 0.044, 0.2532], ["O", "4e", 0.2502, 0.6927, 0.0576], ["O", "4e", 0.3743, 0.1991, 0.06]], "relaxed_in": "r²SCAN", "starting_structure": "a calculated one from the Alexandria database"}, "values": {"electron_mass_mₑ": 3.3, "electron_masses_by_direction_mₑ": {"along b": 1.9, "along a": 4.9, "normal to the ab plane": 5.6}, "electron_density_of_states_mass_mₑ": 5.5, "effective_density_of_conduction_states_at_300_K_per_cm3": 3.2e+20, "conduction_bottom_at": "zone-boundary point k = (0.5, 0.5, −0.5)", "distance_to_the_next_conduction_band_eV": 0.0, "hole_mass_mₑ": 2.6, "hole_masses_by_direction_mₑ": {"along b": 2.3, "at 10° from a": 2.4, "at 10° from the normal to the ab plane": 3.3}, "hole_density_of_states_mass_mₑ": 4.8, "effective_density_of_valence_states_at_300_K_per_cm3": 2.6e+20, "valence_top_at": "zone-boundary point k = (0.5, 0.5, −0.5)", "distance_to_the_next_valence_band_eV": 0.0}, "ground_state": {"method": "r²SCAN", "program": "dft", "energy_above_hull_meV_per_atom": 10, "magnetic_order": "none"}, "notes_on_the_results": {"notes": ["Two bands meet at the conduction bottom.", "Two bands meet at the valence top."], "on_the_method": {"known_error": "We have no test on bands as narrow as its electrons', whose masses depend strongly on the functional, and whose real carriers often hop as small polarons."}}, "run_times": {"this_property": ["r²SCAN single point with band energies, 5 runs (20 atoms, 48 k-points): from 14 s (bands at 74 k-points) to 30 s (bands at 320 k-points) on 16 vCPUs (AMD EPYC), summing to 1.8 min.", "BoltzTraP2, band interpolation and Boltzmann transport (20 atoms, 8 bands, 576 irreducible k-points): 13 s on 4 vCPUs (AMD EPYC).", "Together these used 30 vCPU-minutes."]}}